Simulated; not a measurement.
{"formula": "Ni2Si", "space_group": "P4/nmm", "property": "relaxed structure and formation energy", "method": {"name": "r²SCAN", "program": "dft", "known_error": "On alloys and other crystals with few anions or none in our tests, it missed measured formation enthalpies by 0.05 eV per atom and volumes by 1.5% on average. Its competing phases and elements may have used one too. Put on one zero, their energies agreed within 0.13 meV per atom in nine of ten, but about one magnetic run in fifty ended in another state."}, "notes": ["A learned potential took the relaxation's first steps, and DFT finished it. No distortion of lower symmetry was looked for, except any that an order of spins or orbitals brings, so the crystal may be unstable against one.", "The hull is built from a list of measured and predicted phases of these elements, in the same method. Most of those were relaxed by a learned potential and then loosely by DFT, which in a few left the potential's cell as it was.", "In our tests the cohesive energies of 22 transition metals missed by 0.4 eV per atom on average, and a compound carries its elements' errors in proportion.", "The states at the Fermi level are averaged over about 0.1 eV.", "A label such as Ni1 counts that element's sites, in the structure's order.", "The formation energy is relative to ferromagnetic fcc Ni and diamond Si."], "structure": {"origin_choice": 2, "cell": {"a": 3.404, "c": 5.818}, "sites": [["Ni", "2a", 0.75, 0.25, 0], ["Ni", "2c", 0.25, 0.25, 0.3596], ["Si", "2c", 0.25, 0.25, 0.7395]], "relaxed_in": "r²SCAN", "before_relaxation": {"source": "a calculated one from the Alexandria database", "space_group": "P4/nmm", "origin_choice": 2, "cell": {"a": 3.433, "c": 5.888}, "sites": [["Ni", "2a", 0.75, 0.25, 0], ["Ni", "2c", 0.25, 0.25, 0.3598], ["Si", "2c", 0.25, 0.25, 0.7392]]}}, "values": {"formation_energy_eV_per_atom": -0.466, "energy_above_hull_meV_per_atom": 63, "cohesive_energy_eV_per_atom": 5.12, "band_gap_eV": 0.0, "states_at_fermi_level_per_eV_per_atom": 0.17, "unenhanced_sommerfeld_coefficient_mJ_per_K2_per_mol_of_atoms": 0.39, "density_g_per_cm3": 7.17, "volume_Å3_per_atom": 11.24, "magnetic_order": "none", "dimensions_of_bonding": 3, "is_polar": false, "nearest_neighbours_Å": {"Ni–Si": 2.21}, "neighbours": {"Ni1": "4 Si at 2.28 Å and 8 Ni (4 at 2.41 and 4 at 2.70 Å) [cuboctahedron]", "Ni2": "5 Si (1 at 2.21 and 4 at 2.48 Å) and 4 Ni at 2.70 Å", "Si": "9 Ni (1 at 2.21, 4 at 2.28 and 4 at 2.48 Å)"}, "shortest_distances_of_other_pairs_Å": {"Si–Si": 3.4}, "lowest_mixture_of_other_formulas": [{"formula": "Ni5Si2", "space_group": "P6_3cm", "share_of_atoms": 0.583, "formation_energy_eV_per_atom": -0.472, "structure_is_by_analogy": true}, {"formula": "Ni3Si2", "space_group": "Cmcm", "share_of_atoms": 0.417, "formation_energy_eV_per_atom": -0.504, "structure_is_from": "the Materials Project"}], "energy_above_that_mixture_meV_per_atom": 19}, "measured": ["Measured on Ni2Si (Pnma): band gap 0 eV (metallic, no gap).", "Measured on Ni2Si (orthorhombic, Pnma): density 7.4 g/cm³ (298 K).", "Measured on Ni2Si (orthorhombic, Pnma): density 7.23 g/cm³.", "Measured on Ni2Si (Pnma): density 7.2 g/cm³ (290 K).", "Measured on Ni2Si (Pnma): formation enthalpy -141 kJ/mol (thermochemical value of Oelsen and Samson-Himmelstjerna).", "Measured on Ni2Si (orthorhombic, Pnma): formation enthalpy -34.1 kcal/mol (298 K).", "Measured on Ni2Si (anti-PbCl2 type, low-temperature form, Pnma): formation enthalpy -132 kJ/mol (298 K).", "Measured on SiNi2 (P63/mmc): volume 10.22 Å³/atom (diffraction).", "Measured on SiNi2 (P63/mmc): volume 10.51 Å³/atom (diffraction)."], "notes_on_the_results": {"notes": ["The crystal lies 63 meV per atom above another structure of this formula, a measured one (COD 2310985) in space group Pnma. That structure has a formation energy of −0.529 eV per atom and 10.7 Å³ per atom, and is listed with 12 atoms in its primitive cell. On its own mesh of k-points, that structure's gap is zero in r²SCAN.", "No lower state came from starting with parallel spins.", "Its electrons could fill whole bands, but these overlap the next by at least 1.79 eV."]}, "run_times": {"relaxation_and_ground_state": ["The learned potential PET-OMat, first guess at the structure, which DFT may not use (6 atoms): 7 s on 4 vCPUs (Intel Xeon).", "r²SCAN single point, 5 runs (6 atoms): from 8 s (128 k-points, spin-polarised) to 12 s (1,200 k-points) on 4 vCPUs (AMD EPYC), summing to 47 s.", "r²SCAN relaxation, 2 runs (6 atoms): 10 s (576 k-points, 6 steps) and 15 s (1,200 k-points, 4 steps) on 4 vCPUs (AMD EPYC).", "r²SCAN single point with band energies (6 atoms, 640 k-points, bands at 288 k-points): 13 s on 4 vCPUs (AMD EPYC).", "Together these used 6.1 vCPU-minutes."]}}